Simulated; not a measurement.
{"formula": "CrN", "space_group": "P6_3/mmc", "property": "electric field gradients and quadrupole couplings", "method": {"name": "r²SCAN", "program": "dft", "known_error": "In our tests on 74 crystals, none a known magnet or with a U, 83 quadrupole couplings lay typically 10% from the measured ones, but small ones can be far off, and in four salts with nearly degenerate d orbitals Fe's Mössbauer splittings were mostly 1.6 to 3 times too large."}, "notes": ["The gradients are for atoms at rest. Vzz is the tensor's principal value of largest size. A coupling is the size of eQVzz/h, for the isotope's tabulated quadrupole moment Q (Stone, IAEA, INDC(NDS)-0833, 2021). A site's number counts its element's sites in the structure's order.", "The gradients are those of the magnetic state, whose order, uneven filling of the orbitals or slight distortion can give a site a gradient or an asymmetry that the structure's symmetry forbids. Where it makes a site's atoms differ, the largest is given. An NQR line leaves out the hyperfine field of that order, which would split it.", "The remaining notes are on the crystal's structure and ground state.", "r²SCAN can give a metal moments that are too large, or that the real one lacks, and can choose the wrong order."], "caution": "Some of these results are doubtful; see the notes after them.", "structure": {"cell": {"a": 2.819, "c": 10.211}, "sites": [["Cr", "2a", 0, 0, 0], ["Cr", "2b", 0, 0, 0.25], ["N", "4f", "1/3", "2/3", 0.1231]], "relaxed_in": "r²SCAN", "starting_structure": "a guess, made by putting other elements into another crystal's structure, and relaxing or resizing it with learned potentials"}, "values": {"sites": {"Cr1": {"Vzz_1e21_V_per_m2": -2.09, "asymmetry": 0.95, "isotope": "53Cr", "quadrupole_coupling_size_MHz": 7.58, "highest_NQR_line_MHz": 4.32}, "Cr2": {"Vzz_1e21_V_per_m2": 3.89, "asymmetry": 0.32, "isotope": "53Cr", "quadrupole_coupling_size_MHz": 14.1, "highest_NQR_line_MHz": 7.17}, "N": {"Vzz_1e21_V_per_m2": -0.33, "asymmetry": 0.55, "Vzz_axis": "at 56° to its shortest bond (to Cr)", "isotope": "14N", "quadrupole_coupling_size_MHz": 0.165, "highest_NQR_line_MHz": 0.147}}}, "ground_state": {"method": "r²SCAN", "program": "dft", "energy_above_hull_meV_per_atom": 223, "magnetic_order": "antiferromagnetic"}, "notes_on_the_results": {"notes": ["By Löwdin's projections, N's p orbital along the axis of Vzz holds 1.42 electrons, and the two across it 1.42 each on average. These counts move charge from anions to cations, so they compare only between sites with like neighbours, and to about 0.03 electron. In our tests an imbalance of under 0.2 electron followed the gradient poorly.", "At Cr1 and Cr2, a coarser mesh of k-points may change the gradient by up to a quarter, or by 0.04 × 10²¹ V/m² where it is small.", "Where the asymmetry is near 1, Vzz's sign and axis say little.", "The remaining notes are on the crystal's structure and ground state.", "The crystal lies 223 meV per atom above another structure of this formula, a measured one (COD 9016422) in space group Fm-3m.", "In its magnetic order, a distortion strains the crystal by up to 2.6% and shifts atoms by up to 0.04 Å, which is averaged out in the structure that is given.", "The ground state's bands, in r²SCAN, touch or overlap only slightly, and that functional can close a real gap."]}, "run_times": {"this_property": ["r²SCAN single point with electric field gradients, 2 runs (16 atoms, spin-polarised): 18 s (648 k-points) and 30 s (1,360 k-points) on 16 vCPUs (AMD EPYC).", "r²SCAN single point (16 atoms, 648 k-points, spin-polarised): 21 s on 16 vCPUs (AMD EPYC).", "Together these used 18 vCPU-minutes."]}}